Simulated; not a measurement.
{"formula": "Pt2IrO6", "space_group": "C2/m", "property": "refractive index and optical absorption", "method": {"name": "r²SCAN+rVV10 by independent particles, moved to HSE06's gap, without excitons, local fields, phonons or spin–orbit coupling", "program": "dft", "known_error": "We have no test on magnets, and in our tests on 54 other crystals with direct gaps over 1.2 eV, it missed the refractive index measured below the gap by 3% on average."}, "notes": ["Spin–orbit coupling, which is left out, may change the gap and this spectrum.", "The onsets share the error of HSE06's gap. In our one test on a magnet of a 4d or 5d metal HSE06's gap was about 2 eV wider than the measured one, and in 44 magnetic insulators of 3d metals it missed by 0.7 eV on average.", "The remaining notes are on the crystal's structure and ground state.", "Without a U, the gap in r²SCAN+rVV10 of a compound with moments on an open d shell can be several times too narrow.", "The magnetic orders were compared without spin–orbit coupling, which is strong on Ir, and can change which is lowest.", "r²SCAN+rVV10 can choose the wrong magnetic order, or give one to a crystal that really has none."], "caution": "Some of these results are doubtful; see the notes after them.", "structure": {"cell": {"a": 12.283, "b": 3.119, "c": 5.494, "beta": 91.63}, "sites": [["Pt", "4i", 0.3332, 0, 0.6662], ["Ir", "2a", 0, 0, 0], ["O", "4i", 0.1602, 0, 0.0993], ["O", "4i", 0.1722, 0, 0.5703], ["O", "4i", 0.492, 0, 0.7689]], "relaxed_in": "r²SCAN+rVV10", "starting_structure": "a calculated one from the Alexandria database"}, "values": {"refractive_index_at_long_wavelengths": 2.88, "electronic_permittivity": 8.32, "refractive_index_at_589_nm": 3.46, "refractive_index_at_589_nm_by_polarisation": {"at 42° from c": 2.7, "at 9° from b": 3.82, "at 43° from a": 3.94}, "birefringence_at_long_wavelengths": 0.981, "birefringence_at_589_nm": 1.247, "abbe_number": null, "onset_of_direct_absorption_at_1_per_μm_eV": 1.83, "onset_above_band_gap_eV": 0.15, "onset_of_direct_absorption_at_10_per_μm_eV": 1.94, "direct_absorption_at_589_nm_per_μm": 16, "efficiency_of_an_ideal_solar_cell_0.5_μm_thick_by_direct_absorption_percent": 24.3}, "ground_state": {"method": "r²SCAN+rVV10", "program": "dft", "energy_above_hull_meV_per_atom": 161, "magnetic_order": "antiferromagnetic"}, "notes_on_the_results": {"notes": ["Every transition is moved up by 1.30 eV, which makes the least direct gap 1.77 eV, as in HSE06. The band gap in HSE06 is 1.68 eV, and without phonons nothing is absorbed between the two.", "The transition across r²SCAN+rVV10's least direct gap is forbidden or nearly so: its Kane energy 2|p|²/m is under 0.01 eV. No transition at that point up to 3.0 eV higher has a mean Kane energy of 1 eV.", "Some polarisation reaches 1 per μm at 1.81 eV, and at 1.93 eV all of them do, a spread of 0.12 eV. The first polarisation lies at 17° from b and the last at 5° from c, 88° apart.", "Up to 9 eV, the mean ε₂, smoothed by 0.1 eV, has peaks of 9.8 at 2.3 eV, 5.9 at 4.1 eV, 9.9 at 6.3 eV and 6.9 at 7.8 eV.", "Light of 589 nm lies above the direct gap, so the index there is the real part of a complex one, which we haven't tested and which can change fast with the wavelength. The mean index doesn't rise from 656 nm to 486, where it is 3.82 and 2.28, so it has no Abbe number.", "Sunlight (AM1.5G) offers 23.2 mA/cm² above the band gap of 1.68 eV, of which a film 500 nm thick on a mirror, with no reflection at its front, absorbs 19.2 by direct transitions. With only the radiative loss of a perfect absorber with that gap, a film's efficiency would be 24.3%. That is as uncertain as the absorption near the edge.", "The shift exceeds the gap that it corrects, so the strength of the absorption near the edge is uncertain. Where that absorption is strong, the index is uncertain too, even at long wavelengths. In a magnet one shift for all transitions is crude, and those within an ion's own shell, which colour many such crystals, are missing. Local fields would lower the index and the absorption most for light polarised perpendicular to its layers. In our tests on four layered semiconductors, that index less the one within the layers was 0.2 to 0.6 too high, so a large birefringence may be half the real one, and a small one many times too small or of the wrong sign. If p, d or f levels of Pt and Ir form a band edge, spin–orbit coupling mixes them, which can brighten a weak or forbidden transition, though not one that parity forbids, and can shrink the spread between polarisations.", "HSE06 can hold up moments and open a false gap in a compound of a 4d or 5d metal that is really a metal, as many ruthenates and molybdates are."]}, "run_times": {"this_property": ["HSE06 single point with band energies (18 atoms, 48 k-points, bands at 8 k-points, spin-polarised): 64 s on 16 vCPUs (AMD EPYC).", "r²SCAN+rVV10 single point with independent-particle optics (18 atoms, 480 k-points, 120-point k-mesh for the optics, 168 bands, k·p interpolation between the k-points, spin-polarised): 2.0 min on 16 vCPUs (AMD EPYC).", "r²SCAN+rVV10 single point with independent-particle optics (18 atoms, 480 k-points, 1 k-point for the optics, 51 empty bands, spin-polarised): 1.9 min on 16 vCPUs (AMD EPYC).", "Together these used 79 vCPU-minutes."]}}